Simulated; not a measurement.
{"formula": "PbVO3Cl", "space_group": "Pnma", "property": "relaxed structure and ground state", "method": {"name": "r²SCAN", "program": "VASP 6.6.1", "in_general": "The crystal is relaxed with density functional theory in VASP, a plane-wave PAW code, using r²SCAN, a meta-GGA functional, with spin. DFT starts from a learned potential's guess (PET-MAD or PET-OMat) where that lies near the starting structure, and from the starting structure too where the guess goes far. A few collinear magnetic orders are tried wherever a moment survives, and the relaxation keeps the starting symmetry unless such an order lowers it. All this is at 0 K, for perfectly ordered crystals, without zero-point energy, spin–orbit coupling, a Hubbard U or long-range dispersion forces. VASP gives the energies, forces and stresses, and our own optimiser moves the atoms and the cell, with the stress corrected for the finite cutoff.", "caveats": ["Spin–orbit coupling, which is left out, may narrow this gap. In our tests on 186 insulators with lead, pooled over methods from PBE and r²SCAN to hybrids and G₀W₀, it took 0.3 eV off the gap in the median, and up to 1.4."]}, "structure": {"cell": {"a": 10.188, "b": 5.273, "c": 7.184}, "sites": [["Pb", "4c", 0.1679, 0.25, 0.1096], ["V", "4c", 0.0271, 0.25, 0.5689], ["O", "4c", 0.1374, 0.25, 0.729], ["O", "8d", 0.0867, 0.0075, 0.387], ["Cl", "4c", 0.3946, 0.25, 0.4472]], "relaxed_in": "r²SCAN", "starting_structure": "a measured one from the Crystallography Open Database", "before_relaxation": {"space_group": "Pnma", "cell": {"a": 10.022, "b": 5.287, "c": 7.171}, "sites": [["Pb", "4c", 0.1701, 0.25, 0.1154], ["V", "4c", 0.0274, 0.25, 0.5681], ["O", "4c", 0.1401, 0.25, 0.7284], ["O", "8d", 0.0892, 0.0084, 0.3867], ["Cl", "4c", 0.3951, 0.25, 0.447]]}}, "values": {"volume_Å3_per_atom": 16.08, "density_g_per_cm3": 5.88, "formation_energy_eV_per_atom": -2.095, "cohesive_energy_eV_per_atom": 4.95, "band_gap_eV": 2.42, "least_direct_gap_eV": 2.52, "magnetic_order": "none"}, "measured": ["Measured at 153 K: a = 10.022 Å, b = 5.287 Å and c = 7.171 Å (Sahin and Emirdag-Eanes, Zeitschrift für Kristallographie - New Crystal Structures 222, 159, 2007; COD 8102966). The relaxed volume is 1.6% larger. In the measured cell, the relaxed fractional coordinates put every atom within 0.05 Å of its measured place."], "notes_on_the_results": {"notes": ["Relaxed PbVO₃Cl: space group Pnma, 24 atoms in the primitive cell, 16.08 Å³ per atom, 5.88 g/cm³", "Neighbours: Pb has 3 O (2 at 2.51 and 1 at 2.75 Å) and 4 Cl (1 at 2.81, 2 at 2.95 and 1 at 3.35 Å) [4 more O at 3.26 to 3.41 Å]. V has 5 O (1 at 1.61, 2 at 1.81 and 2 at 1.93 Å) [VO₅ square pyramid]. O1 has 1 V at 1.61 Å and 1 Pb at 2.75 Å (V–O–Pb 142°). O2 has 2 V at 1.81 and 1.93 Å (100° apart) and 1 Pb at 2.51 Å. Cl has 4 Pb (1 at 2.81, 2 at 2.95 and 1 at 3.35 Å). The shortest V–V distance is 2.87 Å and Pb–V 3.60 Å.", "The strongest bonds, judged by their lengths, form layers, and the shortest contact between those is Pb–O at 3.26 Å.", "DFT ends in this structure both from the starting structure and from a learned potential's guess.", "Formation energy: −2.095 eV per atom, from fcc Pb (space group Fm-3m), bcc V (space group Im-3m), O₂ molecules and Cl₂ molecules.", "Magnetism: no moments survive from a start with parallel spins.", "Band gap (r²SCAN): 2.42 eV, indirect, from Γ to the zone-boundary point k = (0.5, 0, 0.5). The least direct gap is 2.52 eV, at Γ. Spin–orbit coupling, which is left out, may narrow this gap. In our tests on 186 insulators with lead, pooled over methods from PBE and r²SCAN to hybrids and G₀W₀, it took 0.3 eV off the gap in the median, and up to 1.4. Here k is in the reciprocal axes of the conventional cell."]}, "run_times": {"this_calculation": ["The learned potential PET-OMat, first guess at the structure, which DFT may not use (24 atoms): 11 s on 4 vCPUs (AMD EPYC).", "VASP, r²SCAN single point, 2 runs (24 atoms, spin-polarised, light settings): 18 min (12 k-points) and 23 min (18 k-points) on 4 vCPUs (AMD EPYC).", "The learned potential PET-OMat, finite-difference Hessian to precondition DFT's relaxation, 3 runs (24 atoms): 10 to 11 s each on 4 vCPUs (AMD EPYC), summing to 31 s.", "VASP, r²SCAN relaxation, 3 runs (24 atoms): from 7.0 min (12 k-points, 5 steps) to 18 min (12 k-points, 7 steps) on 16 vCPUs (Intel Xeon), summing to 41 min.", "VASP, r²SCAN single point with band energies (24 atoms, 36 k-points, bands at 126 k-points): 32 min on 16 vCPUs (AMD EPYC).", "Together these used 22 vCPU-hours."]}}